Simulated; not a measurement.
{"formula": "BaFeF4", "space_group": "Cmc2_1", "property": "quasiparticle band gap", "method": {"name": "G₀W₀ from r²SCAN, without phonons or spin–orbit coupling, but for the values that name the coupling", "program": "VASP 6.6.1", "known_error": "In our tests on 16 magnetic insulators of 3d metals, G₀W₀ from r²SCAN missed the measured gap, mostly an optical one, by 0.35 eV on average and by 1.1 at worst, and was usually too narrow."}, "notes": ["The d orbitals of Fe are filled as in the ground state, but neither r²SCAN nor G₀W₀ has a U.", "Whether the gap is direct is judged in the zone of the magnetic cell, which is twice as large as the crystal's primitive cell and folds its bands.", "Excitations within a partly filled d shell can absorb light far below this gap.", "VASP gives the quasiparticle levels, in the ground state's magnetic order, and our own scripts extrapolate them in k-points and basis and interpolate them between k-points.", "The remaining notes are on the crystal's structure and ground state.", "r²SCAN+U can choose the wrong magnetic order, or give one to a crystal that really has none."], "caution": "Some of these results are doubtful; see the notes after them.", "values": {"band_gap_eV": 5.23, "gap_type": "direct, or nearly so", "least_direct_gap_eV": 5.23, "numerical_error_eV": 0.18, "band_gap_with_spin_orbit_eV": 5.23, "band_gap_in_r²SCAN_eV": 1.41, "quasiparticle_weight_at_valence_top": 0.73, "quasiparticle_weight_at_conduction_bottom": 0.81}, "structure": {"cell": {"a": 4.292, "b": 14.912, "c": 5.719}, "sites": [["Ba", "4a", 0, 0.151, 0], ["Fe", "4a", 0, 0.4124, 0.0349], ["F", "4a", 0, 0.0829, 0.5388], ["F", "4a", 0, 0.3021, 0.2385], ["F", "4a", 0, 0.3248, 0.7626], ["F", "4a", 0, 0.4677, 0.3866]], "relaxed_in": "r²SCAN+U (U = 2.5 eV on Fe)", "starting_structure": "a measured one from the Crystallography Open Database"}, "ground_state": {"method": "r²SCAN+U", "program": "our DFT code", "energy_above_hull_meV_per_atom": 0, "band_gap_eV": 3.35, "magnetic_order": "antiferromagnetic"}, "notes_on_the_results": {"notes": ["Other k-points, in another valley or along a flat band, lie so near an edge in energy that whether the gap is direct is too close to tell.", "By their charge within the atoms' spheres, the states at the top are 85% Fe d, and those at the bottom 33% Fe d. An empty d level lies within the error of the bottom, so which kind of state is lowest is too close to tell. In these runs r²SCAN's own gap is 1.41 eV, and these two states lie 2.11 eV apart in it. The electrons' permittivity ε∞, in the RPA on r²SCAN's orbitals, is 2.4 on the finest mesh. The quasiparticles' weights Z are 0.73 at the top and 0.81 at the bottom.", "Convergence: meshes of 2 and 8 k-points, with the screening and the empty bands cut off at 100 eV, put the two edge states 5.03 eV apart. Extrapolating the mesh changes that by 0.00 eV, and extrapolating the basis by +0.20 eV. These steps are numerical, and only their sum is G₀W₀'s gap. The basis's effect was found on a coarse mesh, in the chemical cell with parallel spins, with cutoffs of up to 320 eV, and carried to these states by a fit on their orbitals. The gap's numerical error is about ±0.18 eV, mostly from the basis.", "With spin–orbit coupling and the spins along c, the gap is 5.23 eV. The shifts are those of like states in self-consistent r²SCAN+U, at the edges' k-points and others near them in energy. That run has a U of 4 eV, starts from the collinear filling of the d orbitals, and tries no other."]}, "run_times": {"this_property": ["VASP, G₀W₀@r²SCAN quasiparticle energies with ground states in r²SCAN+U and r²SCAN, 2 runs (100 eV screening cutoff, spin-polarised): 3.5 min (12 atoms, 4 k-points, 464 bands) and 13 min (24 atoms, 2 k-points, 944 bands) on 16 vCPUs (AMD EPYC).", "VASP, G₀W₀@r²SCAN quasiparticle energies with ground states in r²SCAN+U and r²SCAN, 3 runs (spin-polarised): from 39 min (24 atoms, 2×2×2 k-mesh, 928 bands, 100 eV screening cutoff) to 60 min (12 atoms, 4 k-points, 2,432 bands, 320 eV screening cutoff) on 32 vCPUs (AMD EPYC), summing to 2.5 h.", "VASP, r²SCAN+U band energies with and without spin–orbit coupling, including ground states in r²SCAN+U and r²SCAN (24 atoms, 2 k-points, spin-polarised): 33 min on 16 vCPUs (AMD EPYC).", "Together these used 93 vCPU-hours."]}}